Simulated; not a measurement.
{"series": "XPS shifts: pairs of H in oxygen vacancies in amorphous In–Ga–Zn oxides with Ga:Zn = 1:3", "what_changes": "In's share of the cations, and the rate of cooling where the members' names differ in it", "about": "These values are gathered from the members' own records, and the series may have further members that aren't given here. A pair of members is compared in the methods that have both. The methods disagree on it if two put it in opposite orders, each by more than any stated margin, and it's otherwise too close to tell if one is within that margin. Signs are counted likewise. A percentage is null where the mean size is within the margin. Agreement between methods doesn't show that they're right.", "quantities": [{"quantity": "the mean over a film of the In 3d shift of the nearest metal to an H on metal at charge +2, with the hole, in eV", "methods_and_checks": ["Plane-wave PAW DFT in VASP 6.6.1, with the potentials In_d, Ga_d_GW, Zn, O and H, at 450 eV, in a periodic amorphous cell of about 72 metal atoms, made self-consistent at the one k-point (¼, ¼, ¼). Each run begins with a rough one in PBEsol, which in a charged cell gives a BRMIX warning, as it starts from neutral atoms. Every run is a single point at a structure that r²SCAN relaxed in our DFT code, in a cell that a learned potential had quenched. A defect's structure is a minimum from a search about one site. It needn't be the lowest there, nor its charge the stable one. The cell has one defect for about 100 O, and a uniform background cancels any charge. Its O are matched to the perfect film's by the least movement, which also names any vacant site, and a distance from the defect is from the nearest of that site and its H. r²SCAN and LAK are meta-GGAs, and HSE06 is a screened hybrid. A shift is a core electron's binding energy, as XPS sees it, less its element's mean in the perfect cell. An initial-state shift has no hole, and is that of the depth of r²SCAN's 1s level, for the metals too. A shift with the hole comes from the cost in total energy of taking an electron from one atom's O 1s, In 3d, Ga 2p or Zn 2p shell and out of the cell, while the valence electrons relax, without spin, and the atoms and the other core electrons are held. That cost less the 1s level's depth is set against its mean over eight O, or two atoms of that metal, drawn at random from the perfect cell, and the difference is added to the initial-state shift. A defect's cell is aligned with the perfect one on the levels of the half of the atoms that lie furthest from the defect. The atoms described are any hydroxyl's O, the nearest metal to any H on metal and, where electrons are trapped, the nearby metal or pair of metals whose spheres gain most s electrons in r²SCAN. Beside an H, those must also match the metals that hold the electrons in our DFT code. If that leaves no O or no metal, the most changed one is added, which is that within 4 Å whose 1s level the defect moves most, up or down. In, Ga and Zn count as bonded to O within 2.65, 2.35 and 2.5 Å, and to H within 2.45, 2.2 and 2.25, and H to O within 1.3. An initial-state shift can have the wrong sign beside a defect: in our first 450 or so defects, r²SCAN's hole added 0.4 to 1.0 eV at a hydroxyl, and took 0.3 to 1.0 eV from a metal with trapped electrons, 0.2 ± 0.1 from a hydride's metal and 0.1 ± 0.2 from an O beside a vacancy. Beside a charged defect that was alone, with no free carriers, the shifts would be roughly 0.2 eV higher for each positive charge and lower for each negative one, which can be 100% of them, and that isn't added. The few drawn atoms leave the zero of the shifts with a hole unsure by about 0.04 eV, or 8% of a shift of 0.5 eV. In five defects' cells, a cutoff of 600 eV or four k-points moved r²SCAN's shifts by at most 0.01 eV, or 2% of their mean size. Between gases, such shifts were within about 5% of those of PySCF with all electrons, though each metal had only two or three gases. No larger cell was tried, and no second code has repeated a film. Against hydroxyls' measured O 1s shifts in eight crystalline hydroxides and oxyhydroxides, r²SCAN's were 14% (0.16 eV) off on average, mostly too small, which passes our bar of 25%. LAK's and HSE06's were 12% off. In amorphous InGaZnO₄, ZnGa₂O₄ and ZnAl₂O₄, seven separations of O 1s from a metal's line, less the same in that metal's own oxide, were 92% (0.23 eV) off in r²SCAN, which misses that bar, though the sources themselves scatter by 0.1 to 0.3 eV. The shifts of metal–metal bonds in GaSe and InSe had the right sign and were 33% too small, but are too few for a test. No shift at a vacancy or a hydride was checked. Sites with no such form, which can be most of them, give no value. Two sites that lead to one form count once, and a quantity is over those that have it in all its methods. The methods share their atoms, so they can agree on a difference that is only the sample's scatter."], "members": [{"member": "In:Ga:Zn = 2:1:3, cooled at 10 K/ps", "note": "Over 4 values, with a standard error of about 0.07. In 1, the form leaves a lasting rearrangement of the film.", "r²SCAN": 0.25, "LAK": 0.26, "HSE06": 0.27}, {"member": "In:Ga:Zn = 5:1:3, cooled at 10 K/ps", "note": "Over 5 values, with a standard error of about 0.13. In 1, the form leaves a lasting rearrangement of the film.", "r²SCAN": 0.28, "LAK": 0.28, "HSE06": 0.3}], "agreement": {"margin": 0.18, "all methods": {"on_each_member's_sign": {"agree": 2, "disagree": 0}, "on_each_pair's_order": {"agree": 0, "disagree": 0, "too_close_to_tell": 1}}, "LAK against r²SCAN": {"on_each_member's_sign": {"agree": 2, "disagree": 0}, "on_each_pair's_order": {"agree": 0, "disagree": 0, "too_close_to_tell": 1}, "mean_difference": 0.005, "mean_absolute_difference_as_percent_of_the_mean_size": 1.9, "mean_absolute_difference_in_changes_between_members_as_percent_of_their_mean_size": null}, "HSE06 against r²SCAN": {"on_each_member's_sign": {"agree": 2, "disagree": 0}, "on_each_pair's_order": {"agree": 0, "disagree": 0, "too_close_to_tell": 1}, "mean_difference": 0.02, "mean_absolute_difference_as_percent_of_the_mean_size": 7.5, "mean_absolute_difference_in_changes_between_members_as_percent_of_their_mean_size": null}}}, {"quantity": "the mean over a film of the In 3d shift of the nearest metal to an H on metal at charge 0, with the hole, in eV", "methods_and_checks": ["Plane-wave PAW DFT in VASP 6.6.1, with the potentials In_d, Ga_d_GW, Zn, O and H, at 450 eV, in a periodic amorphous cell of about 72 metal atoms, made self-consistent at the one k-point (¼, ¼, ¼). Each run begins with a rough one in PBEsol, which in a charged cell gives a BRMIX warning, as it starts from neutral atoms. Every run is a single point at a structure that r²SCAN relaxed in our DFT code, in a cell that a learned potential had quenched. A defect's structure is a minimum from a search about one site. It needn't be the lowest there, nor its charge the stable one. The cell has one defect for about 100 O, and a uniform background cancels any charge. Its O are matched to the perfect film's by the least movement, which also names any vacant site, and a distance from the defect is from the nearest of that site and its H. r²SCAN and LAK are meta-GGAs, and HSE06 is a screened hybrid. A shift is a core electron's binding energy, as XPS sees it, less its element's mean in the perfect cell. An initial-state shift has no hole, and is that of the depth of r²SCAN's 1s level, for the metals too. A shift with the hole comes from the cost in total energy of taking an electron from one atom's O 1s, In 3d, Ga 2p or Zn 2p shell and out of the cell, while the valence electrons relax, without spin, and the atoms and the other core electrons are held. That cost less the 1s level's depth is set against its mean over eight O, or two atoms of that metal, drawn at random from the perfect cell, and the difference is added to the initial-state shift. A defect's cell is aligned with the perfect one on the levels of the half of the atoms that lie furthest from the defect. The atoms described are any hydroxyl's O, the nearest metal to any H on metal and, where electrons are trapped, the nearby metal or pair of metals whose spheres gain most s electrons in r²SCAN. Beside an H, those must also match the metals that hold the electrons in our DFT code. If that leaves no O or no metal, the most changed one is added, which is that within 4 Å whose 1s level the defect moves most, up or down. In, Ga and Zn count as bonded to O within 2.65, 2.35 and 2.5 Å, and to H within 2.45, 2.2 and 2.25, and H to O within 1.3. An initial-state shift can have the wrong sign beside a defect: in our first 450 or so defects, r²SCAN's hole added 0.4 to 1.0 eV at a hydroxyl, and took 0.3 to 1.0 eV from a metal with trapped electrons, 0.2 ± 0.1 from a hydride's metal and 0.1 ± 0.2 from an O beside a vacancy. Beside a charged defect that was alone, with no free carriers, the shifts would be roughly 0.2 eV higher for each positive charge and lower for each negative one, which can be 100% of them, and that isn't added. The few drawn atoms leave the zero of the shifts with a hole unsure by about 0.04 eV, or 8% of a shift of 0.5 eV. In five defects' cells, a cutoff of 600 eV or four k-points moved r²SCAN's shifts by at most 0.01 eV, or 2% of their mean size. Between gases, such shifts were within about 5% of those of PySCF with all electrons, though each metal had only two or three gases. No larger cell was tried, and no second code has repeated a film. Against hydroxyls' measured O 1s shifts in eight crystalline hydroxides and oxyhydroxides, r²SCAN's were 14% (0.16 eV) off on average, mostly too small, which passes our bar of 25%. LAK's and HSE06's were 12% off. In amorphous InGaZnO₄, ZnGa₂O₄ and ZnAl₂O₄, seven separations of O 1s from a metal's line, less the same in that metal's own oxide, were 92% (0.23 eV) off in r²SCAN, which misses that bar, though the sources themselves scatter by 0.1 to 0.3 eV. The shifts of metal–metal bonds in GaSe and InSe had the right sign and were 33% too small, but are too few for a test. No shift at a vacancy or a hydride was checked. Sites with no such form, which can be most of them, give no value. Two sites that lead to one form count once, and a quantity is over those that have it in all its methods. The methods share their atoms, so they can agree on a difference that is only the sample's scatter."], "members": [{"member": "In:Ga:Zn = 2:1:3, cooled at 10 K/ps", "note": "Over 7 values, with a standard error of about 0.07.", "r²SCAN": 0.0, "LAK": 0.0, "HSE06": 0.0}, {"member": "In:Ga:Zn = 5:1:3, cooled at 10 K/ps", "note": "Over 8 values, with a standard error of about 0.14. In 1, the form leaves a lasting rearrangement of the film.", "r²SCAN": 0.02, "LAK": 0.02, "HSE06": 0.02}], "agreement": {"margin": 0.2, "all methods": {"on_each_member's_sign": {"agree": 0, "disagree": 0, "too_close_to_tell": 2}, "on_each_pair's_order": {"agree": 0, "disagree": 0, "too_close_to_tell": 1}}, "LAK against r²SCAN": {"on_each_member's_sign": {"agree": 0, "disagree": 0, "too_close_to_tell": 2}, "on_each_pair's_order": {"agree": 0, "disagree": 0, "too_close_to_tell": 1}, "mean_difference": 0.0, "mean_absolute_difference_as_percent_of_the_mean_size": null, "mean_absolute_difference_in_changes_between_members_as_percent_of_their_mean_size": null}, "HSE06 against r²SCAN": {"on_each_member's_sign": {"agree": 0, "disagree": 0, "too_close_to_tell": 2}, "on_each_pair's_order": {"agree": 0, "disagree": 0, "too_close_to_tell": 1}, "mean_difference": 0.0, "mean_absolute_difference_as_percent_of_the_mean_size": null, "mean_absolute_difference_in_changes_between_members_as_percent_of_their_mean_size": null}}}, {"quantity": "the mean over a film of the O 1s shift of a hydroxyl's O at charge +2, with the hole, in eV", "methods_and_checks": ["Plane-wave PAW DFT in VASP 6.6.1, with the potentials In_d, Ga_d_GW, Zn, O and H, at 450 eV, in a periodic amorphous cell of about 72 metal atoms, made self-consistent at the one k-point (¼, ¼, ¼). Each run begins with a rough one in PBEsol, which in a charged cell gives a BRMIX warning, as it starts from neutral atoms. Every run is a single point at a structure that r²SCAN relaxed in our DFT code, in a cell that a learned potential had quenched. A defect's structure is a minimum from a search about one site. It needn't be the lowest there, nor its charge the stable one. The cell has one defect for about 100 O, and a uniform background cancels any charge. Its O are matched to the perfect film's by the least movement, which also names any vacant site, and a distance from the defect is from the nearest of that site and its H. r²SCAN and LAK are meta-GGAs, and HSE06 is a screened hybrid. A shift is a core electron's binding energy, as XPS sees it, less its element's mean in the perfect cell. An initial-state shift has no hole, and is that of the depth of r²SCAN's 1s level, for the metals too. A shift with the hole comes from the cost in total energy of taking an electron from one atom's O 1s, In 3d, Ga 2p or Zn 2p shell and out of the cell, while the valence electrons relax, without spin, and the atoms and the other core electrons are held. That cost less the 1s level's depth is set against its mean over eight O, or two atoms of that metal, drawn at random from the perfect cell, and the difference is added to the initial-state shift. A defect's cell is aligned with the perfect one on the levels of the half of the atoms that lie furthest from the defect. The atoms described are any hydroxyl's O, the nearest metal to any H on metal and, where electrons are trapped, the nearby metal or pair of metals whose spheres gain most s electrons in r²SCAN. Beside an H, those must also match the metals that hold the electrons in our DFT code. If that leaves no O or no metal, the most changed one is added, which is that within 4 Å whose 1s level the defect moves most, up or down. In, Ga and Zn count as bonded to O within 2.65, 2.35 and 2.5 Å, and to H within 2.45, 2.2 and 2.25, and H to O within 1.3. An initial-state shift can have the wrong sign beside a defect: in our first 450 or so defects, r²SCAN's hole added 0.4 to 1.0 eV at a hydroxyl, and took 0.3 to 1.0 eV from a metal with trapped electrons, 0.2 ± 0.1 from a hydride's metal and 0.1 ± 0.2 from an O beside a vacancy. Beside a charged defect that was alone, with no free carriers, the shifts would be roughly 0.2 eV higher for each positive charge and lower for each negative one, which can be 100% of them, and that isn't added. The few drawn atoms leave the zero of the shifts with a hole unsure by about 0.04 eV, or 8% of a shift of 0.5 eV. In five defects' cells, a cutoff of 600 eV or four k-points moved r²SCAN's shifts by at most 0.01 eV, or 2% of their mean size. Between gases, such shifts were within about 5% of those of PySCF with all electrons, though each metal had only two or three gases. No larger cell was tried, and no second code has repeated a film. Against hydroxyls' measured O 1s shifts in eight crystalline hydroxides and oxyhydroxides, r²SCAN's were 14% (0.16 eV) off on average, mostly too small, which passes our bar of 25%. LAK's and HSE06's were 12% off. In amorphous InGaZnO₄, ZnGa₂O₄ and ZnAl₂O₄, seven separations of O 1s from a metal's line, less the same in that metal's own oxide, were 92% (0.23 eV) off in r²SCAN, which misses that bar, though the sources themselves scatter by 0.1 to 0.3 eV. The shifts of metal–metal bonds in GaSe and InSe had the right sign and were 33% too small, but are too few for a test. No shift at a vacancy or a hydride was checked. Sites with no such form, which can be most of them, give no value. Two sites that lead to one form count once, and a quantity is over those that have it in all its methods. The methods share their atoms, so they can agree on a difference that is only the sample's scatter."], "members": [{"member": "In:Ga:Zn = 2:1:3, cooled at 10 K/ps", "note": "Over 7 values, with a standard error of about 0.15. In 1, the form leaves a lasting rearrangement of the film.", "r²SCAN": 1.53, "LAK": 1.67, "HSE06": 1.55}, {"member": "In:Ga:Zn = 5:1:3, cooled at 10 K/ps", "note": "Over 6 values, with a standard error of about 0.12. In 1, the form leaves a lasting rearrangement of the film.", "r²SCAN": 1.4, "LAK": 1.54, "HSE06": 1.41}], "agreement": {"margin": 0.21, "all methods": {"on_each_member's_sign": {"agree": 2, "disagree": 0}, "on_each_pair's_order": {"agree": 0, "disagree": 0, "too_close_to_tell": 1}}, "LAK against r²SCAN": {"on_each_member's_sign": {"agree": 2, "disagree": 0}, "on_each_pair's_order": {"agree": 0, "disagree": 0, "too_close_to_tell": 1}, "mean_difference": 0.14, "mean_absolute_difference_as_percent_of_the_mean_size": 9.6, "mean_absolute_difference_in_changes_between_members_as_percent_of_their_mean_size": null}, "HSE06 against r²SCAN": {"on_each_member's_sign": {"agree": 2, "disagree": 0}, "on_each_pair's_order": {"agree": 0, "disagree": 0, "too_close_to_tell": 1}, "mean_difference": 0.015, "mean_absolute_difference_as_percent_of_the_mean_size": 1.0, "mean_absolute_difference_in_changes_between_members_as_percent_of_their_mean_size": null}}}, {"quantity": "the mean over a film of the O 1s shift of the most changed O within 4 Å at charge 0, with the hole, in eV", "methods_and_checks": ["Plane-wave PAW DFT in VASP 6.6.1, with the potentials In_d, Ga_d_GW, Zn, O and H, at 450 eV, in a periodic amorphous cell of about 72 metal atoms, made self-consistent at the one k-point (¼, ¼, ¼). Each run begins with a rough one in PBEsol, which in a charged cell gives a BRMIX warning, as it starts from neutral atoms. Every run is a single point at a structure that r²SCAN relaxed in our DFT code, in a cell that a learned potential had quenched. A defect's structure is a minimum from a search about one site. It needn't be the lowest there, nor its charge the stable one. The cell has one defect for about 100 O, and a uniform background cancels any charge. Its O are matched to the perfect film's by the least movement, which also names any vacant site, and a distance from the defect is from the nearest of that site and its H. r²SCAN and LAK are meta-GGAs, and HSE06 is a screened hybrid. A shift is a core electron's binding energy, as XPS sees it, less its element's mean in the perfect cell. An initial-state shift has no hole, and is that of the depth of r²SCAN's 1s level, for the metals too. A shift with the hole comes from the cost in total energy of taking an electron from one atom's O 1s, In 3d, Ga 2p or Zn 2p shell and out of the cell, while the valence electrons relax, without spin, and the atoms and the other core electrons are held. That cost less the 1s level's depth is set against its mean over eight O, or two atoms of that metal, drawn at random from the perfect cell, and the difference is added to the initial-state shift. A defect's cell is aligned with the perfect one on the levels of the half of the atoms that lie furthest from the defect. The atoms described are any hydroxyl's O, the nearest metal to any H on metal and, where electrons are trapped, the nearby metal or pair of metals whose spheres gain most s electrons in r²SCAN. Beside an H, those must also match the metals that hold the electrons in our DFT code. If that leaves no O or no metal, the most changed one is added, which is that within 4 Å whose 1s level the defect moves most, up or down. In, Ga and Zn count as bonded to O within 2.65, 2.35 and 2.5 Å, and to H within 2.45, 2.2 and 2.25, and H to O within 1.3. An initial-state shift can have the wrong sign beside a defect: in our first 450 or so defects, r²SCAN's hole added 0.4 to 1.0 eV at a hydroxyl, and took 0.3 to 1.0 eV from a metal with trapped electrons, 0.2 ± 0.1 from a hydride's metal and 0.1 ± 0.2 from an O beside a vacancy. Beside a charged defect that was alone, with no free carriers, the shifts would be roughly 0.2 eV higher for each positive charge and lower for each negative one, which can be 100% of them, and that isn't added. The few drawn atoms leave the zero of the shifts with a hole unsure by about 0.04 eV, or 8% of a shift of 0.5 eV. In five defects' cells, a cutoff of 600 eV or four k-points moved r²SCAN's shifts by at most 0.01 eV, or 2% of their mean size. Between gases, such shifts were within about 5% of those of PySCF with all electrons, though each metal had only two or three gases. No larger cell was tried, and no second code has repeated a film. Against hydroxyls' measured O 1s shifts in eight crystalline hydroxides and oxyhydroxides, r²SCAN's were 14% (0.16 eV) off on average, mostly too small, which passes our bar of 25%. LAK's and HSE06's were 12% off. In amorphous InGaZnO₄, ZnGa₂O₄ and ZnAl₂O₄, seven separations of O 1s from a metal's line, less the same in that metal's own oxide, were 92% (0.23 eV) off in r²SCAN, which misses that bar, though the sources themselves scatter by 0.1 to 0.3 eV. The shifts of metal–metal bonds in GaSe and InSe had the right sign and were 33% too small, but are too few for a test. No shift at a vacancy or a hydride was checked. Sites with no such form, which can be most of them, give no value. Two sites that lead to one form count once, and a quantity is over those that have it in all its methods. The methods share their atoms, so they can agree on a difference that is only the sample's scatter."], "members": [{"member": "In:Ga:Zn = 2:1:3, cooled at 10 K/ps", "note": "Over 7 values, with a standard error of about 0.13.", "r²SCAN": -0.02, "LAK": -0.03, "HSE06": -0.02}, {"member": "In:Ga:Zn = 5:1:3, cooled at 10 K/ps", "note": "Over 6 values, with a standard error of about 0.23. In 1, the form leaves a lasting rearrangement of the film.", "r²SCAN": -0.16, "LAK": -0.17, "HSE06": -0.16}], "agreement": {"margin": 0.33, "all methods": {"on_each_member's_sign": {"agree": 0, "disagree": 0, "too_close_to_tell": 2}, "on_each_pair's_order": {"agree": 0, "disagree": 0, "too_close_to_tell": 1}}, "LAK against r²SCAN": {"on_each_member's_sign": {"agree": 0, "disagree": 0, "too_close_to_tell": 2}, "on_each_pair's_order": {"agree": 0, "disagree": 0, "too_close_to_tell": 1}, "mean_difference": -0.01, "mean_absolute_difference_as_percent_of_the_mean_size": null, "mean_absolute_difference_in_changes_between_members_as_percent_of_their_mean_size": null}, "HSE06 against r²SCAN": {"on_each_member's_sign": {"agree": 0, "disagree": 0, "too_close_to_tell": 2}, "on_each_pair's_order": {"agree": 0, "disagree": 0, "too_close_to_tell": 1}, "mean_difference": 0.0, "mean_absolute_difference_as_percent_of_the_mean_size": null, "mean_absolute_difference_in_changes_between_members_as_percent_of_their_mean_size": null}}}, {"quantity": "the mean over a film of the change from the perfect film in the mean initial-state shift of the O other than a hydroxyl's within 4 Å of the defect at charge +2, in eV", "methods_and_checks": ["Plane-wave PAW DFT in VASP 6.6.1, with the potentials In_d, Ga_d_GW, Zn, O and H, at 450 eV, in a periodic amorphous cell of about 72 metal atoms, made self-consistent at the one k-point (¼, ¼, ¼). Each run begins with a rough one in PBEsol, which in a charged cell gives a BRMIX warning, as it starts from neutral atoms. Every run is a single point at a structure that r²SCAN relaxed in our DFT code, in a cell that a learned potential had quenched. A defect's structure is a minimum from a search about one site. It needn't be the lowest there, nor its charge the stable one. The cell has one defect for about 100 O, and a uniform background cancels any charge. Its O are matched to the perfect film's by the least movement, which also names any vacant site, and a distance from the defect is from the nearest of that site and its H. r²SCAN and LAK are meta-GGAs, and HSE06 is a screened hybrid. A shift is a core electron's binding energy, as XPS sees it, less its element's mean in the perfect cell. An initial-state shift has no hole, and is that of the depth of r²SCAN's 1s level, for the metals too. A shift with the hole comes from the cost in total energy of taking an electron from one atom's O 1s, In 3d, Ga 2p or Zn 2p shell and out of the cell, while the valence electrons relax, without spin, and the atoms and the other core electrons are held. That cost less the 1s level's depth is set against its mean over eight O, or two atoms of that metal, drawn at random from the perfect cell, and the difference is added to the initial-state shift. A defect's cell is aligned with the perfect one on the levels of the half of the atoms that lie furthest from the defect. The atoms described are any hydroxyl's O, the nearest metal to any H on metal and, where electrons are trapped, the nearby metal or pair of metals whose spheres gain most s electrons in r²SCAN. Beside an H, those must also match the metals that hold the electrons in our DFT code. If that leaves no O or no metal, the most changed one is added, which is that within 4 Å whose 1s level the defect moves most, up or down. In, Ga and Zn count as bonded to O within 2.65, 2.35 and 2.5 Å, and to H within 2.45, 2.2 and 2.25, and H to O within 1.3. An initial-state shift can have the wrong sign beside a defect: in our first 450 or so defects, r²SCAN's hole added 0.4 to 1.0 eV at a hydroxyl, and took 0.3 to 1.0 eV from a metal with trapped electrons, 0.2 ± 0.1 from a hydride's metal and 0.1 ± 0.2 from an O beside a vacancy. Beside a charged defect that was alone, with no free carriers, the shifts would be roughly 0.2 eV higher for each positive charge and lower for each negative one, which can be 100% of them, and that isn't added. The few drawn atoms leave the zero of the shifts with a hole unsure by about 0.04 eV, or 8% of a shift of 0.5 eV. In five defects' cells, a cutoff of 600 eV or four k-points moved r²SCAN's shifts by at most 0.01 eV, or 2% of their mean size. Between gases, such shifts were within about 5% of those of PySCF with all electrons, though each metal had only two or three gases. No larger cell was tried, and no second code has repeated a film. Against hydroxyls' measured O 1s shifts in eight crystalline hydroxides and oxyhydroxides, r²SCAN's were 14% (0.16 eV) off on average, mostly too small, which passes our bar of 25%. LAK's and HSE06's were 12% off. In amorphous InGaZnO₄, ZnGa₂O₄ and ZnAl₂O₄, seven separations of O 1s from a metal's line, less the same in that metal's own oxide, were 92% (0.23 eV) off in r²SCAN, which misses that bar, though the sources themselves scatter by 0.1 to 0.3 eV. The shifts of metal–metal bonds in GaSe and InSe had the right sign and were 33% too small, but are too few for a test. No shift at a vacancy or a hydride was checked. Sites with no such form, which can be most of them, give no value. Two sites that lead to one form count once, and a quantity is over those that have it in all its methods. The methods share their atoms, so they can agree on a difference that is only the sample's scatter."], "members": [{"member": "In:Ga:Zn = 2:1:3, cooled at 10 K/ps", "note": "Over 7 values, with a standard error of about 0.02. In 1, the form leaves a lasting rearrangement of the film.", "r²SCAN": 0.2}, {"member": "In:Ga:Zn = 5:1:3, cooled at 10 K/ps", "note": "Over 6 values, with a standard error of about 0.02. In 1, the form leaves a lasting rearrangement of the film.", "r²SCAN": 0.15}]}, {"quantity": "the mean over a film of the change from the perfect film in the mean initial-state shift of the O within 4 Å of the defect at charge 0, in eV", "methods_and_checks": ["Plane-wave PAW DFT in VASP 6.6.1, with the potentials In_d, Ga_d_GW, Zn, O and H, at 450 eV, in a periodic amorphous cell of about 72 metal atoms, made self-consistent at the one k-point (¼, ¼, ¼). Each run begins with a rough one in PBEsol, which in a charged cell gives a BRMIX warning, as it starts from neutral atoms. Every run is a single point at a structure that r²SCAN relaxed in our DFT code, in a cell that a learned potential had quenched. A defect's structure is a minimum from a search about one site. It needn't be the lowest there, nor its charge the stable one. The cell has one defect for about 100 O, and a uniform background cancels any charge. Its O are matched to the perfect film's by the least movement, which also names any vacant site, and a distance from the defect is from the nearest of that site and its H. r²SCAN and LAK are meta-GGAs, and HSE06 is a screened hybrid. A shift is a core electron's binding energy, as XPS sees it, less its element's mean in the perfect cell. An initial-state shift has no hole, and is that of the depth of r²SCAN's 1s level, for the metals too. A shift with the hole comes from the cost in total energy of taking an electron from one atom's O 1s, In 3d, Ga 2p or Zn 2p shell and out of the cell, while the valence electrons relax, without spin, and the atoms and the other core electrons are held. That cost less the 1s level's depth is set against its mean over eight O, or two atoms of that metal, drawn at random from the perfect cell, and the difference is added to the initial-state shift. A defect's cell is aligned with the perfect one on the levels of the half of the atoms that lie furthest from the defect. The atoms described are any hydroxyl's O, the nearest metal to any H on metal and, where electrons are trapped, the nearby metal or pair of metals whose spheres gain most s electrons in r²SCAN. Beside an H, those must also match the metals that hold the electrons in our DFT code. If that leaves no O or no metal, the most changed one is added, which is that within 4 Å whose 1s level the defect moves most, up or down. In, Ga and Zn count as bonded to O within 2.65, 2.35 and 2.5 Å, and to H within 2.45, 2.2 and 2.25, and H to O within 1.3. An initial-state shift can have the wrong sign beside a defect: in our first 450 or so defects, r²SCAN's hole added 0.4 to 1.0 eV at a hydroxyl, and took 0.3 to 1.0 eV from a metal with trapped electrons, 0.2 ± 0.1 from a hydride's metal and 0.1 ± 0.2 from an O beside a vacancy. Beside a charged defect that was alone, with no free carriers, the shifts would be roughly 0.2 eV higher for each positive charge and lower for each negative one, which can be 100% of them, and that isn't added. The few drawn atoms leave the zero of the shifts with a hole unsure by about 0.04 eV, or 8% of a shift of 0.5 eV. In five defects' cells, a cutoff of 600 eV or four k-points moved r²SCAN's shifts by at most 0.01 eV, or 2% of their mean size. Between gases, such shifts were within about 5% of those of PySCF with all electrons, though each metal had only two or three gases. No larger cell was tried, and no second code has repeated a film. Against hydroxyls' measured O 1s shifts in eight crystalline hydroxides and oxyhydroxides, r²SCAN's were 14% (0.16 eV) off on average, mostly too small, which passes our bar of 25%. LAK's and HSE06's were 12% off. In amorphous InGaZnO₄, ZnGa₂O₄ and ZnAl₂O₄, seven separations of O 1s from a metal's line, less the same in that metal's own oxide, were 92% (0.23 eV) off in r²SCAN, which misses that bar, though the sources themselves scatter by 0.1 to 0.3 eV. The shifts of metal–metal bonds in GaSe and InSe had the right sign and were 33% too small, but are too few for a test. No shift at a vacancy or a hydride was checked. Sites with no such form, which can be most of them, give no value. Two sites that lead to one form count once, and a quantity is over those that have it in all its methods. The methods share their atoms, so they can agree on a difference that is only the sample's scatter."], "members": [{"member": "In:Ga:Zn = 2:1:3, cooled at 10 K/ps", "note": "Over 7 values, with a standard error of about 0.03.", "r²SCAN": 0.02}, {"member": "In:Ga:Zn = 5:1:3, cooled at 10 K/ps", "note": "Over 6 values, with a standard error of about 0.05. In 1, the form leaves a lasting rearrangement of the film.", "r²SCAN": 0.01}]}, {"quantity": "the mean over a film of the change from the perfect film in the number of the cell's O other than a hydroxyl's with an initial-state shift of over +0.8 eV at charge +2", "methods_and_checks": ["Plane-wave PAW DFT in VASP 6.6.1, with the potentials In_d, Ga_d_GW, Zn, O and H, at 450 eV, in a periodic amorphous cell of about 72 metal atoms, made self-consistent at the one k-point (¼, ¼, ¼). Each run begins with a rough one in PBEsol, which in a charged cell gives a BRMIX warning, as it starts from neutral atoms. Every run is a single point at a structure that r²SCAN relaxed in our DFT code, in a cell that a learned potential had quenched. A defect's structure is a minimum from a search about one site. It needn't be the lowest there, nor its charge the stable one. The cell has one defect for about 100 O, and a uniform background cancels any charge. Its O are matched to the perfect film's by the least movement, which also names any vacant site, and a distance from the defect is from the nearest of that site and its H. r²SCAN and LAK are meta-GGAs, and HSE06 is a screened hybrid. A shift is a core electron's binding energy, as XPS sees it, less its element's mean in the perfect cell. An initial-state shift has no hole, and is that of the depth of r²SCAN's 1s level, for the metals too. A shift with the hole comes from the cost in total energy of taking an electron from one atom's O 1s, In 3d, Ga 2p or Zn 2p shell and out of the cell, while the valence electrons relax, without spin, and the atoms and the other core electrons are held. That cost less the 1s level's depth is set against its mean over eight O, or two atoms of that metal, drawn at random from the perfect cell, and the difference is added to the initial-state shift. A defect's cell is aligned with the perfect one on the levels of the half of the atoms that lie furthest from the defect. The atoms described are any hydroxyl's O, the nearest metal to any H on metal and, where electrons are trapped, the nearby metal or pair of metals whose spheres gain most s electrons in r²SCAN. Beside an H, those must also match the metals that hold the electrons in our DFT code. If that leaves no O or no metal, the most changed one is added, which is that within 4 Å whose 1s level the defect moves most, up or down. In, Ga and Zn count as bonded to O within 2.65, 2.35 and 2.5 Å, and to H within 2.45, 2.2 and 2.25, and H to O within 1.3. An initial-state shift can have the wrong sign beside a defect: in our first 450 or so defects, r²SCAN's hole added 0.4 to 1.0 eV at a hydroxyl, and took 0.3 to 1.0 eV from a metal with trapped electrons, 0.2 ± 0.1 from a hydride's metal and 0.1 ± 0.2 from an O beside a vacancy. Beside a charged defect that was alone, with no free carriers, the shifts would be roughly 0.2 eV higher for each positive charge and lower for each negative one, which can be 100% of them, and that isn't added. The few drawn atoms leave the zero of the shifts with a hole unsure by about 0.04 eV, or 8% of a shift of 0.5 eV. In five defects' cells, a cutoff of 600 eV or four k-points moved r²SCAN's shifts by at most 0.01 eV, or 2% of their mean size. Between gases, such shifts were within about 5% of those of PySCF with all electrons, though each metal had only two or three gases. No larger cell was tried, and no second code has repeated a film. Against hydroxyls' measured O 1s shifts in eight crystalline hydroxides and oxyhydroxides, r²SCAN's were 14% (0.16 eV) off on average, mostly too small, which passes our bar of 25%. LAK's and HSE06's were 12% off. In amorphous InGaZnO₄, ZnGa₂O₄ and ZnAl₂O₄, seven separations of O 1s from a metal's line, less the same in that metal's own oxide, were 92% (0.23 eV) off in r²SCAN, which misses that bar, though the sources themselves scatter by 0.1 to 0.3 eV. The shifts of metal–metal bonds in GaSe and InSe had the right sign and were 33% too small, but are too few for a test. No shift at a vacancy or a hydride was checked. Sites with no such form, which can be most of them, give no value. Two sites that lead to one form count once, and a quantity is over those that have it in all its methods. The methods share their atoms, so they can agree on a difference that is only the sample's scatter."], "members": [{"member": "In:Ga:Zn = 2:1:3, cooled at 10 K/ps", "note": "Over 7 values, with a standard error of about 0.42. In 1, the form leaves a lasting rearrangement of the film.", "r²SCAN": 1.29}, {"member": "In:Ga:Zn = 5:1:3, cooled at 10 K/ps", "note": "Over 6 values, with a standard error of about 0.17. In 1, the form leaves a lasting rearrangement of the film.", "r²SCAN": 0.17}]}, {"quantity": "the mean over a film of the change from the perfect film in the number of the cell's O with an initial-state shift of over +0.8 eV at charge 0", "methods_and_checks": ["Plane-wave PAW DFT in VASP 6.6.1, with the potentials In_d, Ga_d_GW, Zn, O and H, at 450 eV, in a periodic amorphous cell of about 72 metal atoms, made self-consistent at the one k-point (¼, ¼, ¼). Each run begins with a rough one in PBEsol, which in a charged cell gives a BRMIX warning, as it starts from neutral atoms. Every run is a single point at a structure that r²SCAN relaxed in our DFT code, in a cell that a learned potential had quenched. A defect's structure is a minimum from a search about one site. It needn't be the lowest there, nor its charge the stable one. The cell has one defect for about 100 O, and a uniform background cancels any charge. Its O are matched to the perfect film's by the least movement, which also names any vacant site, and a distance from the defect is from the nearest of that site and its H. r²SCAN and LAK are meta-GGAs, and HSE06 is a screened hybrid. A shift is a core electron's binding energy, as XPS sees it, less its element's mean in the perfect cell. An initial-state shift has no hole, and is that of the depth of r²SCAN's 1s level, for the metals too. A shift with the hole comes from the cost in total energy of taking an electron from one atom's O 1s, In 3d, Ga 2p or Zn 2p shell and out of the cell, while the valence electrons relax, without spin, and the atoms and the other core electrons are held. That cost less the 1s level's depth is set against its mean over eight O, or two atoms of that metal, drawn at random from the perfect cell, and the difference is added to the initial-state shift. A defect's cell is aligned with the perfect one on the levels of the half of the atoms that lie furthest from the defect. The atoms described are any hydroxyl's O, the nearest metal to any H on metal and, where electrons are trapped, the nearby metal or pair of metals whose spheres gain most s electrons in r²SCAN. Beside an H, those must also match the metals that hold the electrons in our DFT code. If that leaves no O or no metal, the most changed one is added, which is that within 4 Å whose 1s level the defect moves most, up or down. In, Ga and Zn count as bonded to O within 2.65, 2.35 and 2.5 Å, and to H within 2.45, 2.2 and 2.25, and H to O within 1.3. An initial-state shift can have the wrong sign beside a defect: in our first 450 or so defects, r²SCAN's hole added 0.4 to 1.0 eV at a hydroxyl, and took 0.3 to 1.0 eV from a metal with trapped electrons, 0.2 ± 0.1 from a hydride's metal and 0.1 ± 0.2 from an O beside a vacancy. Beside a charged defect that was alone, with no free carriers, the shifts would be roughly 0.2 eV higher for each positive charge and lower for each negative one, which can be 100% of them, and that isn't added. The few drawn atoms leave the zero of the shifts with a hole unsure by about 0.04 eV, or 8% of a shift of 0.5 eV. In five defects' cells, a cutoff of 600 eV or four k-points moved r²SCAN's shifts by at most 0.01 eV, or 2% of their mean size. Between gases, such shifts were within about 5% of those of PySCF with all electrons, though each metal had only two or three gases. No larger cell was tried, and no second code has repeated a film. Against hydroxyls' measured O 1s shifts in eight crystalline hydroxides and oxyhydroxides, r²SCAN's were 14% (0.16 eV) off on average, mostly too small, which passes our bar of 25%. LAK's and HSE06's were 12% off. In amorphous InGaZnO₄, ZnGa₂O₄ and ZnAl₂O₄, seven separations of O 1s from a metal's line, less the same in that metal's own oxide, were 92% (0.23 eV) off in r²SCAN, which misses that bar, though the sources themselves scatter by 0.1 to 0.3 eV. The shifts of metal–metal bonds in GaSe and InSe had the right sign and were 33% too small, but are too few for a test. No shift at a vacancy or a hydride was checked. Sites with no such form, which can be most of them, give no value. Two sites that lead to one form count once, and a quantity is over those that have it in all its methods. The methods share their atoms, so they can agree on a difference that is only the sample's scatter."], "members": [{"member": "In:Ga:Zn = 2:1:3, cooled at 10 K/ps", "note": "Over 7 values, with a standard error of about 0.30.", "r²SCAN": 0.43}, {"member": "In:Ga:Zn = 5:1:3, cooled at 10 K/ps", "note": "Over 6 values, with a standard error of about 0.33. In 1, the form leaves a lasting rearrangement of the film.", "r²SCAN": -0.33}]}]}